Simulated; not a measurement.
{"formula": "LaVO4", "space_group": "I4_1/amd", "property": "band gap under pressure", "method": {"name": "r²SCAN, from cells of slightly less and more volume with the shape and atoms relaxed, at 0 K", "program": "dft", "known_error": "In our tests of r²SCAN on nine mostly stiff crystals without moments, the gap's dE/d ln V was on average 1.0 eV from the measured one and its dE/dP 7 meV per GPa, though a soft crystal's error per GPa can be many times that."}, "notes": ["The remaining notes are on the crystal's structure and ground state.", "In our tests on thirteen oxides of pentavalent V, the gap in r²SCAN was from 13% narrower than the measured one to 30% wider, and more often wider."], "caution": "Some of these results are doubtful; see the notes after them.", "values": {"gap_slope_with_pressure_meV_per_GPa": -1.5, "gap_slope_with_log_volume_eV": 0.17, "least_direct_gap_slope_with_log_volume_eV": -0.9, "hydrostatic_bulk_modulus_GPa": 111}, "measured": ["Measured on LaVO4 (I41/amd): bulk modulus 93 GPa (nanostructure, high-pressure XRD)."], "structure": {"origin_choice": 2, "cell": {"a": 7.468, "c": 6.542}, "sites": [["La", "4a", 0, 0.75, 0.125], ["V", "4b", 0, 0.25, 0.375], ["O", "16h", 0, 0.0731, 0.2087]], "relaxed_in": "r²SCAN", "starting_structure": "a calculated one from the Materials Project"}, "ground_state": {"method": "r²SCAN", "program": "dft", "energy_above_hull_meV_per_atom": 0, "band_gap_eV": 3.45, "magnetic_order": "none"}, "notes_on_the_results": {"notes": ["With 2% less and more volume (steps of 0.02 in ln V), and the shape and atoms relaxed, the pressure changes by +2.37 and −2.09 GPa, which is a bulk modulus of 111 GPa. Each 1% of volume changes a by 0.43% and c by 0.15%.", "The r²SCAN gap changes by −3 meV when squeezed and by +4 meV when stretched, so dE/d ln V is 0.17 eV and dE/dP is −1.5 meV per GPa.", "The least direct gap changes by +20 meV when squeezed and by −17 meV when stretched, so its dE/d ln V is −0.90 eV and its dE/dP is 8.1 meV per GPa.", "A slope of under 1 eV in the volume is within the method's error, so even its sign is unsure."]}, "run_times": {"this_property": ["r²SCAN relaxation in a fixed cell, 5 runs (12 atoms, 6×6×6 k-mesh): from 4 s (1 step) to 8 s (3 steps) on 16 vCPUs (AMD EPYC), summing to 30 s.", "r²SCAN single point with band energies, 3 runs (12 atoms, 45 k-points, bands at 38 k-points): 5 s each on 4 vCPUs (AMD EPYC), summing to 15 s.", "Together these used 9.0 vCPU-minutes."]}}